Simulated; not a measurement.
{"formula": "ZnFeSn2O6", "space_group": "P1", "property": "magnetic ground state among collinear orders", "method": {"name": "r²SCAN+U (U = 2.5 eV on Fe)", "program": "dft", "known_error": "On oxides and halides with a U in our tests, it told rightly whether a magnet has a net moment or is an antiferromagnet in 158 of 184, missed measured ordered moments by 0.3 μB on average, and gave an order to 10 of 11 that really have none. Its competing phases and elements may have used one too. Put on one zero, their energies agreed within 0.13 meV per atom in nine of ten, but about one magnetic run in fifty ended in another state."}, "notes": ["The moments are spins alone, and a site's is that within a sphere whose radius is about 0.4 of its atom's shortest bond.", "A label such as O1 counts that element's sites, in the structure's order.", "The values with spin–orbit coupling rest on a further run, with no atom moved and the spins started along c. All the others leave it out.", "In our tests on oxides, the gap in r²SCAN with a U missed measured ones by 0.5 eV on average, and was about as often too wide as too narrow.", "With a U, an order of the d orbitals can distort a crystal far more than it really does."], "caution": "Some of these results are doubtful; see the notes after them.", "structure": {"cell": {"a": 5.286, "b": 5.332, "c": 5.591, "alpha": 91.9, "beta": 116.69, "gamma": 119.45}, "sites": [["Zn", "1a", 0, 0, 0], ["Fe", "1a", 0.4547, 0.7175, 0.178], ["Sn", "1a", 0.0335, 0.5078, 0.5464], ["Sn", "1a", 0.4326, 0.2068, 0.645], ["O", "1a", 0.2329, 0.797, 0.3567], ["O", "1a", 0.2347, 0.9177, 0.8388], ["O", "1a", 0.527, 0.601, 0.8465], ["O", "1a", 0.5495, 0.4022, 0.3572], ["O", "1a", 0.9176, 0.3042, 0.8366], ["O", "1a", 0.9525, 0.1221, 0.3519]], "relaxed_in": "r²SCAN+U (U = 2.5 eV on Fe)", "starting_structure": "a calculated one, made by putting other elements into a structure from the Materials Project or the Crystallography Open Database and relaxing it with the learned potential PET-OMat"}, "values": {"magnetic_order": "antiferromagnetic", "kind_of_order_is_decided_in_this_method": false, "net_moment_μB_per_formula_unit": 0.0, "site_moments_μB": {"Fe": [3.41, -3.41], "O1": [0.04, -0.04]}, "with_spin_orbit": {"sizes_of_spin_moments_μB": {"Fe": 3.41}}, "without_it_on_the_same_k_points": {"sizes_of_spin_moments_μB": {"Fe": 3.41}}, "list_of_orders": [{"order": "the ground state's order (spins opposed in none of the Fe–Fe pairs at 5.29 Å, none at 5.33 Å, all at 5.60 Å and all at 5.71 Å)", "energy_meV_per_magnetic_atom": -0.8}, {"order": "spins opposed in none of the Fe–Fe pairs at 5.29 Å, all at 5.33 Å, half at 5.60 Å and all at 5.71 Å", "energy_meV_per_magnetic_atom": -0.7}, {"order": "spins opposed in all of the Fe–Fe pairs at 5.29 Å, all at 5.33 Å, all at 5.60 Å and none at 5.71 Å", "energy_meV_per_magnetic_atom": -0.3}, {"order": "spins opposed in all of the Fe–Fe pairs at 5.29 Å, all at 5.33 Å, none at 5.60 Å and all at 5.71 Å", "energy_meV_per_magnetic_atom": -0.3}, {"order": "parallel spins", "energy_meV_per_magnetic_atom": 0}]}, "ground_state": {"method": "r²SCAN+U", "program": "dft", "energy_above_hull_meV_per_atom": 42}, "notes_on_the_results": {"notes": ["By their coarse meshes of k-points, the list's energies can be several meV off.", "The lowest orders that were compared lie within 1 meV per magnetic atom of each other, so in this method the crystal would order only below about 10 K, if at all, unless other pairs of spins couple more strongly.", "The crystal's relaxation began in space group R3 with 10 atoms in the primitive cell, and didn't keep that symmetry.", "The lowest calculated mixture of competing phases rests on the fitted energy of Fe, with which that metal's compounds are usually off by 0.1 eV for each of its atoms, and seldom by over 0.3. Alloys and other metal-rich compounds of Fe are left out in r²SCAN+U, and one of them might lower the mixture.", "The magnetic order is undecided, since the lowest states are too close to rank with confidence. One of them has a net moment of 4.0 μB per formula unit, and the values are for another. Spins are parallel out to 5.35 Å, and opposed in all of the Fe–Fe pairs at 5.60 Å and in all at 5.71 Å. The spins form alternating (001) layers, 4.7 Å apart.", "This is the lowest state found from nine collinear starts. The list's distances and energies, per Fe, are from rougher runs with fewer k-points, on the structure relaxed from parallel spins. With the full k-points, and relaxed only where that promised a gain, this state lies 0.8 meV per Fe below parallel spins. Relaxing this order promised next to no gain, so its structure is the one to which the parallel start relaxed. The gap depends on the order: in r²SCAN+U and on the same k-points, another state, with a net moment of 4.0 μB per formula unit, has a gap that is 0.08 eV narrower. The list leaves out further states, from −0.3 up.", "The electrons with a U may settle in several states, and this is the lowest that a search found in this cell. The orbitals with a U have less symmetry than the starting structure, and the atoms were free to follow. A run that starts from free atoms' orbitals, with high parallel spins, ends instead in a metal. That lies 74 meV per atom above the lowest state that a search of the orbitals finds, with both on a starting guess that a learned potential had relaxed and DFT hadn't."]}}